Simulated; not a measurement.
{"formula": "TiCr2", "space_group": "Fd-3m", "property": "surface energy and work function", "of": {"face": "(1 0 0)", "termination": "half a plane of Cr, with Ti at 0.85 Å beneath it as cut"}, "method": {"name": "r²SCAN on a slab", "program": "dft", "known_error": "In our r²SCAN tests, work functions were 0.2 eV too low on average and up to 0.7 (37 faces of 16 crystals), and five elements' mean surface energies within 21% of measurement; compounds' are untested."}, "notes": ["The slab has no spin, so any moment that Cr would take up at the face is left out.", "The surface stress is rough: in our test on one face of a metal, it went from 0.8 to 1.9 N/m with the mesh and the thickness.", "The cut leaves half of one plane on each side, and a face that ends in a whole plane can have very different values.", "The cut breaks 43.0 Ti–Cr (2.83 Å), 17.2 Cr–Cr (2.41 Å) and 8.6 Ti–Ti (2.95 Å) bonds per nm², for the two new faces together.", "The slab is bare and stoichiometric. A learned potential (PET-OMat) chose its cut and starting positions, from which r²SCAN relaxed it. A reconstruction may have been missed, and no other thickness was tried.", "The remaining notes are on the crystal's structure and ground state.", "r²SCAN puts the magnetic metals Cr, Fe and Co too low in energy beside many of their compounds, so one that has been made can seem unstable, most of all where that element is among its competing phases."], "structure": {"origin_choice": 2, "cell": {"a": 6.823}, "sites": [["Ti", "8a", 0.125, 0.125, 0.125], ["Cr", "16d", 0.5, 0.5, 0.5]], "relaxed_in": "r²SCAN", "starting_structure": "a calculated one from the Materials Project", "slab": {"atoms": 60, "thickness_A": 17.1, "surface_cell": {"a": 4.82, "b": 9.65, "gamma": 90.0}}}, "values": {"surface_energy_J_per_m2": 3.26, "work_function_eV": 4.0, "tensile_surface_stress_averaged_over_directions_N_per_m": 3.3, "outer_atoms_move_out_from_slab_middle_A": {"Cr": -0.14}}, "ground_state": {"method": "r²SCAN", "program": "dft", "energy_above_hull_meV_per_atom": 82, "magnetic_order": "none"}, "notes_on_the_results": {"notes": ["Relaxing forms new Cr–Cr bonds of 1.79 Å in place of severed ones.", "Another cut of this face gives 3.36 J/m², as the mean of its two sides."]}, "run_times": {"this_property": ["The learned potential PET-OMat, first guess at the structure, which DFT may not use (6 atoms): 10 s on 4 vCPUs (Intel Xeon).", "The learned potential PET-OMat, screening and relaxations of candidate slabs, 3 runs (at most 112 atoms): from 44 s (1 face) to 4.2 min (7 faces) on 16 vCPUs (AMD EPYC), summing to 5.8 min.", "r²SCAN relaxation in a fixed cell, 6 runs (cell with vacuum): from 88 s (24 atoms, 64 k-points, 7 steps) to 39 min (60 atoms, 20 k-points, 12 steps) on 16 vCPUs (AMD EPYC), summing to 74 min.", "r²SCAN single point, 9 runs: from 45 s (24 atoms, 144 k-points, cell with vacuum) to 5.2 min (60 atoms, 72 k-points, cell with vacuum) on 16 vCPUs, summing to 22 min.", "r²SCAN single point, 3 runs (6 atoms): from 30 s (2,448 k-points) to 92 s (2,688 k-points) on 4 vCPUs (AMD EPYC), summing to 2.5 min.", "Together these used 27 vCPU-hours.", "These runs were for 6 cuts of its faces together."]}}